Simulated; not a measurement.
{"formula": "Ba2Au3Al4Si", "space_group": "P-4m2", "property": "orbital make-up of the electronic states", "method": {"name": "r²SCAN, with Löwdin's projections of the states", "program": "our DFT code", "known_error": "In our tests on 61 crystals, our DFT code and VASP agreed within 0.05 eV on a centre and 1 point on a share nine times in ten, but another choice of orbitals often changes a share by 10 to 60% of itself, and typically moves a centre by 0.1 eV, or by 0.3 for an early metal's d and 0.7 for a metal's p."}, "notes": ["Our DFT code projects the states on free atoms' orbitals, made orthogonal by Löwdin's method, and our own script averages over energy, so counts and shares are approximate.", "A shell's centre is the mean energy of the middle 80% of its filled states, over all its element's atoms, and its marks are the means around their 10% and 90% points. Its count includes its share of the bonds, so a formally empty shell has one too.", "Energies are from the Fermi level, and states are counted down to −12 eV, or −17 for Ba 5p, Al 3p and Si 3p. A shell may have gaps between its marks, so its centre is a mean and needn't be a level. Weight in a distant band can pull a mark far out, and the centre too.", "Densities of states are of both spins, and are converged to about 5%, except beside narrow peaks and in dips. Those at the Fermi level are averaged over about 0.1 eV, so beside a steep edge they take in its tail.", "The rest of the states lies in shells that aren't named, such as most elements' outer s, or in no orbital, as between the atoms. Most metals' empty p shells aren't projected on, so their neighbours' counts and shares take in part of that weight.", "The empty d shell of Ba is projected on for the shares, and not for the counts.", "The d shell of Ba is wide enough to take in part of the neighbours' states, so its weight at the Fermi level can be too high.", "These states are calculated without spin–orbit coupling, which would split Au 5d and Ba 5p."], "structure": {"cell": {"a": 4.574, "c": 10.7}, "sites": [["Ba", "2g", 0, 0.5, 0.2463], ["Au", "1a", 0, 0, 0], ["Au", "2g", 0, 0.5, 0.6246], ["Al", "1c", 0.5, 0.5, 0.5], ["Al", "1d", 0, 0, 0.5], ["Al", "2g", 0, 0.5, 0.8739], ["Si", "1b", 0.5, 0.5, 0]], "relaxed_in": "r²SCAN", "starting_structure": "a calculated one from the Alexandria database"}, "values": {"filled_shells": {"Ba 5p": {"electrons_per_atom": 5.9, "centre_eV": -13.3, "lower_mark_eV": -13.5, "upper_mark_eV": -11.9}, "Au 5d": {"electrons_per_atom": 9.6, "centre_eV": -5.2, "lower_mark_eV": -6.1, "upper_mark_eV": -4.1}, "Al 3p": {"electrons_per_atom": 2.4, "centre_eV": -3.0, "lower_mark_eV": -8.1, "upper_mark_eV": -0.3}, "Si 3p": {"electrons_per_atom": 3.1, "centre_eV": -3.14, "lower_mark_eV": -6.9, "upper_mark_eV": -0.8}}, "states_at_the_fermi_level_per_eV_per_atom": 0.52, "mean_states_per_eV_per_atom_in_ranges_from_the_fermi_level": {"−1.5 to 0 eV": 0.45, "−0.3 to 0 eV": 0.52, "0 to 0.3 eV": 0.5, "0 to 1.5 eV": 0.34}, "shares_at_the_fermi_level_percent": {"Al 3p": 41, "Ba 5d": 26, "Si 3p": 7, "Au 5d": 5, "the rest": 20}, "states_at_the_fermi_level_per_eV_per_atom_of_its_element": {"Ba 5d": 0.68, "Au 5d": 0.093, "Al 3p": 0.53, "Si 3p": 0.39}}, "ground_state": {"method": "r²SCAN", "program": "our DFT code", "energy_above_hull_meV_per_atom": 59, "magnetic_order": "none"}, "notes_on_the_results": {"notes": ["Within 1.5 eV of the Fermi level the density of states, per eV and atom and averaged over about 0.1 eV, is highest (0.57) at −0.40 eV. Within 1.5 eV of the Fermi level it is lowest (0.24) at +1.10 eV."]}, "run_times": {"this_property": ["Our DFT code, r²SCAN single point with density of states, 2 runs (10 atoms, 256 k-points, 1,176-point k-mesh for the density of states): 29 s each on 16 vCPUs (AMD EPYC).", "Of these, the runs added for the analysis of the shells (methods run: r²SCAN) used 7.7 vCPU-minutes.", "Of these, the runs added for the analysis of the Fermi level (methods run: r²SCAN) used 7.7 vCPU-minutes.", "A calculation may also rest on runs that weren't added for it."]}}